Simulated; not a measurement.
{"formula": "CuAuSe2S2", "space_group": "P2_1/m", "property": "Mössbauer parameters", "of": {"nucleus": "197Au"}, "method": {"name": "r²SCAN", "program": "dft", "known_error": "Those of linear gold(I) were 11 to 38% too small, and those of square-planar gold(III) up to 1.9 mm/s off, most of all where the measured one is near zero."}, "notes": ["Spin–orbit coupling is left out, which can move the gradients at and beside Au. In our tests it moved some heavy elements' by next to nothing, and Bi's in Bi₂Se₃ by over half.", "The remaining notes are on the crystal's structure and ground state.", "r²SCAN puts Cu's and Ag's filled d levels too high, so such a compound's gap is typically 0.6 to 1.1 eV too narrow, and can close."], "structure": {"cell": {"a": 4.376, "b": 7.243, "c": 7.947, "beta": 92.81}, "sites": [["Cu", "2e", 0.4926, 0.25, 0.34], ["Au", "2a", 0, 0, 0], ["Se", "4f", 0.1118, 0.5031, 0.3101], ["S", "2e", 0.5849, 0.25, 0.6278], ["S", "2e", 0.6802, 0.25, 0.0744]], "relaxed_in": "r²SCAN", "starting_structure": "a calculated one from the Open Quantum Materials Database"}, "values": {"sites": {"Au": {"isomer_shift_mm_per_s": null, "quadrupole_splitting_mm_per_s": 2.67, "Vzz_1e21_V_per_m2": 25.0, "asymmetry": 0.24, "Vzz_axis": "at 89° to its shortest bond (to S)"}}}, "ground_state": {"method": "r²SCAN", "program": "dft", "energy_above_hull_meV_per_atom": 42, "magnetic_order": "none"}, "notes_on_the_results": {"notes": ["The parameters are for atoms at rest. Velocities are for the γ ray of 77.3 keV. The splitting has the sign of eQVzz, for the ground level's tabulated quadrupole moment Q of +547 mb (Stone, IAEA, INDC(NDS)-0833, 2021).", "At Au the isomer shift comes out as +1.87 mm/s.", "By Löwdin's projections in the DFT code, Au's d orbitals hold 9.44 electrons, and dxy + dx²−y² − (dxz + dyz)/2 − dz² is −0.38, with z along the axis of Vzz. These counts move charge from anions to cations, so they compare only between sites with like neighbours, and to about 0.03 electron. A positive imbalance makes Vzz more positive, but uneven p orbitals, which aren't counted, often outweigh it.", "The isomer shift is against a source in Pt, from the density at the nucleus by a straight line that is fitted to the measured shifts of 12 sites. It misses those by nearly a fifth of their range, so the shift isn't given as a value."]}, "run_times": {"this_property": ["r²SCAN single point with electric field gradients (12 atoms, 160 k-points): 28 s on 4 vCPUs (Intel Xeon).", "r²SCAN single point (12 atoms, 160 k-points): 73 s on 4 vCPUs (AMD EPYC).", "Together these used 6.7 vCPU-minutes."]}}